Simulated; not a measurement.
{"formula": "Sr2NiO4", "space_group": "Fd-3m", "property": "thermal expansion", "method": {"name": "harmonic phonons by finite displacements in r²SCAN+U", "program": "Our DFT code for the forces and phonopy 4.13 for the interpolation, with our own scripts for the force constants and sums", "known_error": "In our tests of r²SCAN, 11 of 136 crystals with a measured structure had an imaginary mode, and in 7 crystals whose lowest mode was at 20i to 73i cm⁻¹, VASP's lay within 9 cm⁻¹ of it."}, "notes": ["The electrons are smeared by 0.15 eV, which weakens any anomaly that comes from the Fermi surface.", "r²SCAN can invent an imaginary mode in a magnetic metal: in our test it gave a stable ferromagnet (hcp Co) a large one, in two programs.", "The k-points can move a metal's low modes far: in our tests a denser mesh raised one by half in one metal, and made a large imaginary one real in another.", "The remaining notes are on the crystal's structure and ground state.", "r²SCAN+U can choose the wrong magnetic order, or give one to a crystal that really has none."], "caution": "Some of these results are doubtful; see the notes after them.", "structure": {"origin_choice": 2, "cell": {"a": 9.508}, "sites": [["Sr", "16c", 0, 0, 0], ["Ni", "8b", 0.375, 0.375, 0.375], ["O", "32e", 0.2619, 0.2619, 0.2619]], "relaxed_in": "r²SCAN+U (U = 2.4 eV on Ni)", "starting_structure": "a calculated one from the Open Quantum Materials Database"}, "values": {"mean_linear_expansion_at_300_K_1e-6_per_K": null}, "ground_state": {"method": "r²SCAN+U", "program": "our DFT code", "energy_above_hull_meV_per_atom": 444, "magnetic_order": "ferromagnetic"}, "notes_on_the_results": {"notes": ["No expansion was calculated, since the quasi-harmonic approximation needs every phonon to be real.", "The imaginary modes weren't calculated again with more k-points, although too few can make one where the bands are steep.", "There are imaginary modes at 3 of the 3 wavevectors that were calculated. The lowest calculated mode is 54i cm⁻¹ at L. It has 86% of its kinetic energy on Sr and 14% on O, and moves the atoms mostly across the wavevector. Sr moves furthest. So the crystal, as calculated, would distort at 0 K, unless zero-point motion prevents it. Heat can make such a structure stable, which harmonic phonons can't show.", "The remaining notes are on the crystal's structure and ground state.", "Another structure of this formula, one built by analogy with a form of Sr₂FeO₄, in space group I4/mmm, lies 411 meV per atom below the crystal.", "The Ni ions lie on a symmetry axis and, by a rough count from the net moment, may have their d level partly filled. Uniform strains that split it led to no clearly lower state, but no run started from a Jahn–Teller distortion that alternates from ion to ion. So r²SCAN+U could have missed a gap that needs such a distortion, or an order of the orbitals or charges.", "The crystal comes out as a metal with its U, which suits insulators: a U favours moments, and an order of charges or orbitals that would open a gap can be missed."]}, "run_times": {"this_property": ["Our DFT code, r²SCAN+U single point (14 atoms, 6×6×6 k-mesh, spin-polarised): 27 s on 4 vCPUs (AMD EPYC).", "Our DFT code, r²SCAN+U single point, 14 runs (spin-polarised): from 34 s (14 atoms, 6×6×6 k-mesh) to 1.7 min (28 atoms, 108 k-points) on 16 vCPUs (AMD EPYC), summing to 17 min.", "phonopy, phonon spectrum and thermal properties from given force constants (14 atoms): 2 s on 4 vCPUs (AMD EPYC).", "phonopy, phonon density of states from given force constants (14 atoms): 2 s on 4 vCPUs (AMD EPYC).", "Together these used 4.7 vCPU-hours."]}}